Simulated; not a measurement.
{"formula": "Mg2Co5B4", "space_group": "Fmmm", "property": "relaxed structure and formation energy", "method": {"name": "r²SCAN", "program": "dft", "known_error": "On magnetic metals in our tests, it missed measured formation enthalpies by 0.08 eV per atom and volumes by 2% on average. Its competing phases and elements may have used one too. Put on one zero, their energies agreed within 0.13 meV per atom in nine of ten, but about one magnetic run in fifty ended in another state."}, "notes": ["A learned potential took the relaxation's first steps, and DFT finished it. No distortion of lower symmetry was looked for, except any that an order of spins or orbitals brings, so the crystal may be unstable against one.", "The hull is built from a list of measured and predicted phases of these elements, in the same method. Most of those were relaxed by a learned potential and then loosely by DFT, which in a few left the potential's cell as it was.", "In our tests the cohesive energies of 22 transition metals missed by 0.4 eV per atom on average, and a compound carries its elements' errors in proportion.", "The states at the Fermi level are averaged over about 0.1 eV.", "A label such as Co1 counts that element's sites, in the structure's order.", "The formation energy is relative to hcp Mg, ferromagnetic fcc Co (lower in r²SCAN than its usual form) and α-rhombohedral B.", "Our list of phases has no other structure of this formula, so none was compared.", "r²SCAN puts the magnetic metals Cr, Fe and Co too low in energy beside many of their compounds, so one that has been made can seem unstable, most of all where that element is among its competing phases. In our tests, the formation energies of CoSb, Co₂P, Zr₂Co, HfCo₂, FeGe, FeSi and Cr₃Si lay about 0.1 to 0.2 eV per atom above measured ones, but those of Pt's alloys with Cr or Fe (CrPt₃, FePt, FePt₃ and Fe₃Pt) lay about as far below.", "r²SCAN can give a metal moments that are too large, or that the real one lacks, and can choose the wrong order."], "caution": "Some of these results are doubtful; see the notes after them.", "structure": {"cell": {"a": 4.847, "b": 8.772, "c": 10.521}, "sites": [["Mg", "8i", 0, 0, 0.3609], ["Co", "4a", 0, 0, 0], ["Co", "8e", 0.25, 0.25, 0], ["Co", "8f", 0.25, 0.25, 0.25], ["B", "16m", 0, 0.146, 0.1371]], "relaxed_in": "r²SCAN", "before_relaxation": {"source": "a calculated one from the Alexandria database", "space_group": "Fmmm", "cell": {"a": 4.913, "b": 8.817, "c": 10.559}, "sites": [["Mg", "8i", 0, 0, 0.3603], ["Co", "4a", 0, 0, 0], ["Co", "8e", 0.25, 0.25, 0], ["Co", "8f", 0.25, 0.25, 0.25], ["B", "16m", 0, 0.147, 0.1361]]}}, "values": {"formation_energy_eV_per_atom": -0.19, "energy_above_hull_meV_per_atom": 33, "cohesive_energy_eV_per_atom": 4.9, "band_gap_eV": 0.0, "states_at_fermi_level_per_eV_per_atom": 0.23, "unenhanced_sommerfeld_coefficient_mJ_per_K2_per_mol_of_atoms": 0.54, "density_g_per_cm3": 5.74, "volume_Å3_per_atom": 10.17, "magnetic_order": "ferromagnetic", "kind_of_order_is_decided_in_this_method": false, "net_moment_μB_per_formula_unit": 0.82, "dimensions_of_bonding": 3, "is_polar": false, "nearest_neighbours_Å": {"Co–B": 1.93, "Mg–B": 2.68}, "neighbours": {"Mg": "6 B (2 at 2.68 and 4 at 2.74 Å), 10 Co (4 at 2.76, 2 at 2.83 and 4 at 2.90 Å) and 1 Mg at 2.93 Å [2 more B at 3.10 Å]", "Co1": "4 B at 1.93 Å, 4 Co at 2.51 Å and 4 Mg at 2.83 Å", "Co2": "4 B at 2.09 Å, 6 Co (2 at 2.42, 2 at 2.51 and 2 at 2.63 Å) and 4 Mg at 2.90 Å", "Co3": "4 B at 1.93 Å, 4 Co (2 at 2.42 and 2 at 2.63 Å) and 4 Mg at 2.76 Å [CoB₄ tetrahedron, angles 102 to 123°]", "B": "5 Co (3 at 1.93 and 2 at 2.09 Å) and 3 Mg (1 at 2.68 and 2 at 2.74 Å)"}, "lowest_mixture_of_other_formulas": [{"formula": "Mg10Co19B16", "space_group": "I-43m", "share_of_atoms": 0.818, "formation_energy_eV_per_atom": -0.221, "structure_is_by_analogy": true}, {"formula": "CoB", "space_group": "Pnma", "share_of_atoms": 0.145, "formation_energy_eV_per_atom": -0.287, "structure_is_from": "the Materials Project"}, {"formula": "Co", "share_of_atoms": 0.036}], "energy_above_that_mixture_meV_per_atom": 33}, "notes_on_the_results": {"notes": ["The relaxed crystal is itself among the listed phases, one from Alexandria.", "The magnetic order is undecided, since the lowest states are too close to rank with confidence.", "Its electrons could fill whole bands, but these overlap the next by at least 1.09 eV."]}, "run_times": {"relaxation_and_ground_state": ["The learned potential PET-OMat, first guess at the structure, which DFT may not use (11 atoms): 11 s on 4 vCPUs (AMD EPYC).", "r²SCAN single point, 6 runs: from 17 s (11 atoms, 800 k-points) to 46 s (22 atoms, 256 k-points, spin-polarised, light settings) on 4 vCPUs, summing to 2.9 min.", "r²SCAN single point, 4 runs (spin-polarised): from 9 s (11 atoms, 800 k-points) to 23 s (22 atoms, 256 k-points, light settings) on 16 vCPUs, summing to 61 s.", "r²SCAN single point, 2 runs (22 atoms, spin-polarised): 3 s (256 k-points, light settings) and 4 s (432 k-points) on one H100 GPU.", "r²SCAN relaxation, 2 runs (spin-polarised): 5 s (22 atoms, 432 k-points, 6 steps) and 6 s (11 atoms, 360 k-points, 12 steps) on one H100 GPU.", "r²SCAN relaxation (11 atoms, 8×8×8 k-mesh, 7 steps): 33 s on 4 vCPUs (Intel Xeon Platinum 8488C).", "r²SCAN single point, 3 runs (spin-polarised, light settings): from 36 s (11 atoms, 8×8×8 k-mesh) to 2.7 min (22 atoms, 256 k-points) on one H100 GPU, summing to 5.3 min.", "r²SCAN single point, 2 runs (22 atoms, 256 k-points, spin-polarised, light settings): 84 s to 3.7 min each on 4 vCPUs (AMD EPYC 9R45).", "r²SCAN relaxation (22 atoms, 192 k-points, spin-polarised, 8 steps): 65 s on one H100 GPU.", "r²SCAN relaxation (22 atoms, 192 k-points, spin-polarised, 8 steps): 1.7 min on 16 vCPUs (AMD EPYC).", "r²SCAN single point with band energies (11 atoms, 864 k-points, bands at 313 k-points, spin-polarised): 4 s on one H100 GPU.", "Together these used 79 vCPU-minutes and 6.7 min of an H100."]}}